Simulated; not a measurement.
{"formula": "Y3Au4Zn4", "space_group": "Immm", "property": "Mössbauer parameters", "of": {"nucleus": "197Au"}, "method": {"name": "r²SCAN", "program": "dft", "known_error": "Those of linear gold(I) were 11 to 38% too small, and those of square-planar gold(III) up to 1.9 mm/s off, most of all where the measured one is near zero."}, "notes": ["Spin–orbit coupling is left out, which can move the gradients at and beside Au. In our tests it moved some heavy elements' by next to nothing, and Bi's in Bi₂Se₃ by over half.", "The line was fitted to shifts from −1.47 to +2.45 mm/s, so one outside that range may be further off."], "values": {"sites": {"Au1": {"isomer_shift_mm_per_s": null, "quadrupole_splitting_mm_per_s": 4.07, "Vzz_1e21_V_per_m2": 38.1, "asymmetry": 0.23, "Vzz_axis": "along a"}, "Au2": {"isomer_shift_mm_per_s": null, "quadrupole_splitting_mm_per_s": 2.4, "Vzz_1e21_V_per_m2": 22.6, "asymmetry": 0.07, "Vzz_axis": "along a"}}}, "structure": {"cell": {"a": 3.622, "b": 4.402, "c": 27.653}, "sites": [["Y", "2a", 0, 0, 0], ["Y", "4j", 0.5, 0, 0.3557], ["Au", "4i", 0, 0, 0.4497], ["Au", "4j", 0.5, 0, 0.1884], ["Zn", "4i", 0, 0, 0.2576], ["Zn", "4j", 0.5, 0, 0.0957]], "relaxed_in": "r²SCAN", "starting_structure": "a calculated one from the Alexandria database"}, "ground_state": {"method": "r²SCAN", "program": "dft", "energy_above_hull_meV_per_atom": 19, "magnetic_order": "none"}, "notes_on_the_results": {"notes": ["The parameters are for atoms at rest. Velocities are for the γ ray of 77.3 keV. The splitting has the sign of eQVzz, for the ground level's tabulated quadrupole moment Q of +547 mb (Stone, IAEA, INDC(NDS)-0833, 2021). A site's number counts its element's sites in the structure's order.", "At Au1 the isomer shift comes out as +5.09 mm/s.", "At Au2 the isomer shift comes out as +5.26 mm/s.", "By Löwdin's projections in the DFT code, Au1's d orbitals hold 9.65 electrons, and dxy + dx²−y² − (dxz + dyz)/2 − dz² is −0.03, with z along the axis of Vzz; Au2's d orbitals hold 9.68 electrons, and dxy + dx²−y² − (dxz + dyz)/2 − dz² is −0.02, with z along the axis of Vzz. These counts move charge from anions to cations, so they compare only between sites with like neighbours, and to about 0.03 electron. A positive imbalance makes Vzz more positive, but uneven p orbitals, which aren't counted, often outweigh it.", "The isomer shift is against a source in Pt, from the density at the nucleus by a straight line that is fitted to the measured shifts of 12 sites. It misses those by nearly a fifth of their range, so the shift isn't given as a value."]}, "run_times": {"this_property": ["r²SCAN single point with electric field gradients (11 atoms, 960 k-points): 2.3 min on 4 vCPUs (Intel Xeon).", "r²SCAN single point with electric field gradients on a coarser k-mesh as a check (11 atoms, 392 k-points): 51 s on 4 vCPUs (Intel Xeon).", "r²SCAN single point (11 atoms, 392 k-points): 58 s on 4 vCPUs (AMD EPYC).", "Together these used 16 vCPU-minutes."]}}